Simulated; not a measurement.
{"formula": "TlGa2I3", "space_group": "I4/mmm", "property": "spin–orbit splittings at the band edges", "method": {"name": "r²SCAN with spin–orbit coupling", "program": "dft", "known_error": "In our tests on 11 semiconductors with no atom heavier than tellurium, r²SCAN's split-off energies were typically 5% under the measured ones (in Carrier and Wei, arXiv:cond-mat/0403409), while its gaps are usually too narrow, and its spin splittings have had only one test against measurement (Sakano et al., arXiv:1205.3005)."}, "notes": ["The bands, and so the gap, were made self-consistent with spin–orbit coupling, with no atom moved.", "The crystal has an inversion, which with time reversal keeps every level twofold, so no band's spins are split.", "Coordinates of k are in the reciprocal axes of the conventional cell.", "The remaining notes are on the crystal's structure and ground state.", "Without spin–orbit coupling, the gap in r²SCAN+rVV10 of a halide of Tl or Pb is typically about 10% too narrow.", "With spin–orbit coupling a gap in r²SCAN+rVV10 is usually too narrow, so it needn't be nearer the real one than the gap without."], "structure": {"cell": {"a": 4.731, "c": 19.975}, "sites": [["Tl", "2a", 0, 0, 0], ["Ga", "4e", 0, 0, 0.3318], ["I", "2b", 0, 0, 0.5], ["I", "4e", 0, 0, 0.1733]], "relaxed_in": "r²SCAN+rVV10", "starting_structure": "a calculated one from the Alexandria database"}, "values": {"r²SCAN_gap_without_the_coupling_eV": 1.85, "r²SCAN_gap_with_the_coupling_eV": 1.69, "valence_top_at": "zone-boundary point k = (0.5, 0, 0.5)", "conduction_bottom_at": "zone-boundary point k = (0.5, 0, 0.5)", "valence_spin_splitting_meV": 0, "valence_spin_splitting_coefficient_α_eV_Å": 0, "conduction_spin_splitting_meV": 0, "conduction_spin_splitting_coefficient_α_eV_Å": 0}, "ground_state": {"method": "r²SCAN+rVV10", "program": "dft", "energy_above_hull_meV_per_atom": 137, "magnetic_order": "none"}, "notes_on_the_results": {"notes": ["Without the coupling, neither edge is a threefold level that lies clear of the other bands, so no split-off energy is given."]}, "run_times": {"this_property": ["r²SCAN single point, 2 runs (6 atoms): 10 s (243 k-points) and 11 s (75 k-points) on 4 vCPUs (Intel Xeon).", "r²SCAN single point with band energies, 2 runs (6 atoms, 75 k-points): 12 s (bands at 18 k-points) and 21 s (bands at 50 k-points) on 4 vCPUs (Intel Xeon).", "r²SCAN+SOC single point with band energies (6 atoms, 75 k-points, with a search for the band edges over many further k-points): 8 s on 16 vCPUs (AMD EPYC).", "Together these used 5.7 vCPU-minutes."]}}